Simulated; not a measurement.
{"formula": "NaBeCrSe3", "space_group": "Cmcm", "property": "magnetic ground state among collinear orders", "method": {"name": "r²SCAN", "program": "dft", "known_error": "On insulators without a U in our tests, it told rightly whether a magnet has a net moment or is an antiferromagnet in 124 of 135, missed measured ordered moments by 0.4 μB on average, and gave an order to 9 of 22 that really have none. Its competing phases and elements may have used any of our builds. Put on one zero, their energies agreed within 0.13 meV per atom in nine of ten, but about one magnetic run in fifty ended in another state."}, "notes": ["The moments are spins alone, and a site's is that within a sphere whose radius is about 0.4 of its atom's shortest bond.", "A label such as Se2 counts that element's sites, in the structure's order."], "caution": "Some of these results are doubtful; see the notes after them.", "values": {"magnetic_order": "antiferromagnetic", "kind_of_order_is_decided_in_this_method": true, "net_moment_μB_per_formula_unit": 0.0, "site_moments_μB": {"Cr": [2.93, -2.93], "Se2": [0.04, -0.04]}, "list_of_orders": [{"order": "the ground state's order (spins opposed in none of the Cr–Cr pairs at 3.69 Å, all at 4.90 Å and none at 6.94 Å)", "energy_meV_per_magnetic_atom": -1.9}, {"order": "spins opposed in none of the Cr–Cr pairs at 3.69 Å, all at 4.90 Å and all at 6.94 Å", "energy_meV_per_magnetic_atom": -0.3}, {"order": "parallel spins", "energy_meV_per_magnetic_atom": 0}, {"order": "spins opposed in none of the Cr–Cr pairs at 3.69 Å, none at 4.90 Å and all at 6.94 Å", "energy_meV_per_magnetic_atom": 1.1}, {"order": "spins opposed in all of the Cr–Cr pairs at 3.69 Å, none at 4.90 Å and half at 6.94 Å", "energy_meV_per_magnetic_atom": 19.7}]}, "structure": {"cell": {"a": 3.695, "b": 13.374, "c": 9.804}, "sites": [["Na", "4c", 0, 0.25, 0.25], ["Be", "4c", 0, 0.5331, 0.25], ["Cr", "4a", 0, 0, 0], ["Se", "4c", 0, 0.9314, 0.25], ["Se", "8f", 0, 0.3768, 0.5618]], "relaxed_in": "r²SCAN", "starting_structure": "a calculated one from the Open Quantum Materials Database"}, "ground_state": {"method": "r²SCAN", "program": "dft", "energy_above_hull_meV_per_atom": 64}, "notes_on_the_results": {"notes": ["By their coarse meshes of k-points, the list's energies can be several meV off.", "Spins are parallel out to 3.69 Å, and opposed in all of the Cr–Cr pairs at 4.90 Å and in all at 6.14 Å. The spins form alternating (001) layers, 4.9 Å apart.", "This is the lowest state found from 11 collinear starts. The list's distances and energies, per Cr, are from rougher runs with fewer k-points, on the structure relaxed from parallel spins. With the full k-points, and relaxed only where that promised a gain, this state lies 1.2 meV per Cr below parallel spins. Relaxing this order promised next to no gain, so its structure is the one to which the parallel start relaxed. The list leaves out further states, from +2.4 up.", "Without a U, the gap in r²SCAN of a compound with moments on an open d shell can be several times too narrow."]}}